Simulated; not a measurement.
{"formula": "CsPaCl5", "space_group": "C2/c", "property": "magnetic ground state among collinear orders", "method": {"name": "r²SCAN+rVV10", "program": "dft", "known_error": "On compounds of Ce, Yb and the actinides in our tests, it told rightly whether a magnet has a net moment or is an antiferromagnet in 29 of 41, and gave moments to 30 of 43 that have no magnetic order. Its competing phases and elements may have used any of our builds. Put on one zero, their energies agreed within 0.13 meV per atom in nine of ten, but about one magnetic run in fifty ended in another state."}, "notes": ["The moments are spins alone, and a site's is that within a sphere whose radius is about 0.4 of its atom's shortest bond.", "The values with spin–orbit coupling rest on a further run, with no atom moved and the spins started along c. All the others leave it out.", "Few compounds of Pa have been made, so a missing competing phase is likelier than usual.", "A partly filled 5f shell has several states in r²SCAN, and a calculation can end in one that is up to 0.1 eV per atom above the lowest, with another gap and another ranking of the magnetic orders.", "The moments on protactinium are the spins alone, without the orbital moment, which opposes the spin and is usually as large or larger. The real moments on protactinium, and their order, may be quite different, or they may vanish.", "r²SCAN puts the filled 5f levels of protactinium too high and the empty ones too low, so the real gap may be much wider than r²SCAN's, as it was by 1.5 to 2 eV in our tests of three dioxides.", "With spin–orbit coupling a gap in r²SCAN+rVV10 is usually too narrow, so it needn't be nearer the real one than the gap without."], "caution": "Some of these results are doubtful; see the notes after them.", "values": {"magnetic_order": "antiferromagnetic", "kind_of_order_is_decided_in_this_method": false, "net_moment_μB_per_formula_unit": 0.0, "site_moments_μB": {"Pa": [0.91, -0.91]}, "with_spin_orbit": {"sizes_of_spin_moments_μB": {"Pa": 0.84}}, "without_it_on_the_same_k_points": {"sizes_of_spin_moments_μB": {"Pa": 0.91}}, "list_of_orders": [{"order": "the ground state's order (spins opposed in all of the Pa–Pa pairs at 5.59 Å and none at 7.09 Å)", "energy_meV_per_magnetic_atom": -0.4}, {"order": "spins opposed in all of the Pa–Pa pairs at 5.59 Å and all at 7.09 Å", "energy_meV_per_magnetic_atom": -0.4}, {"order": "spins opposed in half of the Pa–Pa pairs at 5.59 Å and none at 7.09 Å", "energy_meV_per_magnetic_atom": -0.2}, {"order": "spins opposed in half of the Pa–Pa pairs at 5.59 Å and half at 7.09 Å", "energy_meV_per_magnetic_atom": -0.2}, {"order": "parallel spins", "energy_meV_per_magnetic_atom": 0}]}, "structure": {"cell": {"a": 12.01, "b": 7.523, "c": 11.185, "beta": 115.84}, "sites": [["Cs", "4e", 0, 0.503, 0.25], ["Pa", "4a", 0, 0, 0], ["Cl", "4e", 0, 0.0191, 0.25], ["Cl", "8f", 0.1376, 0.2839, 0.0576], ["Cl", "8f", 0.1865, 0.213, 0.6059]], "relaxed_in": "r²SCAN+rVV10", "starting_structure": "a calculated one from the Alexandria database"}, "ground_state": {"method": "r²SCAN+rVV10", "program": "dft", "energy_above_hull_meV_per_atom": 69}, "notes_on_the_results": {"notes": ["By their coarse meshes of k-points, the list's energies can be several meV off.", "The lowest orders that were compared lie within 1 meV per magnetic atom of each other, so in this method the crystal would order only below about 10 K, if at all, unless other pairs of spins couple more strongly.", "The crystal's relaxation moved far from the starting structure.", "The magnetic order is undecided, since the lowest states are too close to rank with confidence. One of them has a net moment of 1.0 μB per formula unit, and the values are for another. Spins are opposed in all of the Pa–Pa pairs at 5.59 Å and in none at 7.09 Å. The spins form alternating (001) layers, 5.0 Å apart. The pairs that Cl bridges at over 140° are Pa–Cl–Pa at 5.59 Å (174°), all opposed.", "This is the lowest state found from 13 collinear starts. The list's distances and energies, per Pa, are from rougher runs with fewer k-points, on the structure relaxed from parallel spins. With the full k-points, and relaxed only where that promised a gain, this state lies 0.4 meV per Pa below parallel spins. Relaxing this order promised next to no gain, so its structure is the one to which the parallel start relaxed. The gap depends on the order: in r²SCAN+rVV10 and on the same k-points, another state, with a net moment of 1.0 μB per formula unit, has a gap that is 0.14 eV narrower. The list leaves out further states, from −0.1 up."]}}